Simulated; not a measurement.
{"formula": "Tl4Ta2S11", "space_group": "P-1", "property": "an insulator's quasiparticle gap, with spin–orbit coupling", "method": {"name": "G₀W₀ with spin–orbit coupling, starting from the crystal as relaxed in r²SCAN+rVV10", "program": "dft", "run_in": "G₀W₀ with spin–orbit coupling", "as_run": ["G₀W₀ from r²SCAN, by the DFT code, on the structure that r²SCAN+rVV10 relaxed in the DFT code, with the screening's full dependence on frequency and without phonons. Each band edge is then moved as spin–orbit coupling moves it in r²SCAN."], "by_quantity": ["band gap, least direct gap: G₀W₀ from r²SCAN, plus r²SCAN's shift by spin–orbit coupling"], "in_general": "One step of many-body perturbation theory corrects the band edges, usually r²SCAN's. With elements beyond Ni, each then moves as spin–orbit coupling moves it in r²SCAN. Excitons and phonons are left out. On 23 heavy-atom crystals it missed measured gaps by 0.2 eV on average and 0.9 at worst, mostly too wide. Beyond those, CsF's was 0.8 too narrow. Copper's filled d levels make gaps about 1 eV too narrow, probably partly because our basis is incomplete. The DFT code calculates the quasiparticle levels, and r²SCAN's with and without the coupling. Our own scripts extrapolate the first in plane waves and k-points, interpolate them onto the crystal's denser bands, and add the coupling's effect.", "caveats": ["No parameter was fitted to measurement, but r²SCAN is G₀W₀'s usual start here because it came nearest to measured gaps in tests, which may have included this crystal."]}, "notes": ["G₀W₀ from r²SCAN, by the DFT code, on the structure that r²SCAN+rVV10 relaxed in the DFT code, with the screening's full dependence on frequency and without phonons. Each band edge is then moved as spin–orbit coupling moves it in r²SCAN."], "caution": "Some of these results are doubtful; see the notes after them.", "values": {"band_gap_by_G₀W₀_plus_r²SCAN's_shift_by_spin–orbit_coupling_in_eV": 2.39, "least_direct_gap_by_G₀W₀_plus_r²SCAN's_shift_by_spin–orbit_coupling_in_eV": 2.45, "excess_of_the_least_direct_gap_over_the_band_gap_by_G₀W₀_plus_r²SCAN's_shift_by_spin–orbit_coupling_in_eV": 0.06}, "structure": {"cell": {"a": 7.716, "b": 8.872, "c": 13.251, "alpha": 73.02, "beta": 88.76, "gamma": 85.9}, "sites": [["Tl", "2i", 0.0035, 0.278, 0.3834], ["Tl", "2i", 0.2494, 0.5902, 0.9169], ["Tl", "2i", 0.2819, 0.0278, 0.9316], ["Tl", "2i", 0.4347, 0.2391, 0.522], ["Ta", "2i", 0.1644, 0.8887, 0.3105], ["Ta", "2i", 0.3824, 0.631, 0.198], ["S", "2i", 0.0295, 0.3208, 0.616], ["S", "2i", 0.0966, 0.9337, 0.7484], ["S", "2i", 0.1028, 0.5589, 0.1532], ["S", "2i", 0.1081, 0.8003, 0.1318], ["S", "2i", 0.1322, 0.1381, 0.1693], ["S", "2i", 0.2296, 0.9593, 0.4571], ["S", "2i", 0.2307, 0.5989, 0.3903], ["S", "2i", 0.3826, 0.5156, 0.685], ["S", "2i", 0.4583, 0.3467, 0.257], ["S", "2i", 0.4666, 0.8675, 0.2465], ["S", "2i", 0.4813, 0.2994, 0.9636]], "relaxed_in": "r²SCAN+rVV10", "starting_structure": "a measured one from the Crystallography Open Database"}, "notes_on_the_results": {"notes": ["Band gap in G₀W₀, with spin–orbit coupling: 2.39 eV, indirect, from a point near k = (−0.16, 0.21, 0.04) to a point near k = (−0.25, 0.46, 0.46). At their nearest, the two edges' k-points lie 0.25 Å⁻¹ apart. The least direct gap is 2.45 eV, at a point near k = (−0.2, 0.38, 0.38). Here k is in the reciprocal axes of the conventional cell. Without the coupling the band gap is 2.44 eV. The steps and the error that follow are of that gap.", "In r²SCAN without rVV10, G₀W₀'s two edge states lie 1.60 eV apart. With bare exact exchange in place of r²SCAN's exchange and correlation they would lie 8.0 eV apart, so screening takes back 5.6 eV. The quasiparticles' weights Z are 0.75 at the top and 0.76 at the bottom.", "Convergence: 8 k-points, with the screening and the empty bands cut off at 100 eV, give an unconverged 2.41 eV. Extrapolating the mesh, from 4 and 8 points, changes that by −0.01 eV. Extrapolating the basis, by runs with harder PAW files and cutoffs of up to 260 eV on a coarser mesh, and by a remainder that is fitted to higher cutoffs in small cells, changes it by +0.04 eV. An edge lies between the mesh's points, where the correction is interpolated. The numerical error is about ±0.06 eV, mostly from the basis."], "on_the_method": {"caveats": ["An edge lies between the mesh's points, where the correction is interpolated. The numerical error is about ±0.06 eV, mostly from the basis."], "uncertainty_of_the_calculation": {"band gap": "0.06 eV"}}}, "run_times": {"this_calculation": ["G₀W₀@r²SCAN quasiparticle energies with their ground state, 3 runs (34 atoms): from 52 s (1 k-point, 2,318 bands, 105 eV screening cutoff) to 1.7 min (1 k-point, 4,369 bands, 165 eV screening cutoff) on 16 vCPUs (Intel Xeon), summing to 3.4 min.", "G₀W₀@r²SCAN quasiparticle energies with their ground state, 2 runs (34 atoms): 66 s (8 k-points, 2,109 bands, 100 eV screening cutoff) and 3.6 min (1 k-point, 8,442 bands, 260 eV screening cutoff) on 60 vCPUs (AMD EPYC).", "G₀W₀@r²SCAN quasiparticle energies with their ground state (34 atoms, 1 k-point, 2,109 bands, 100 eV screening cutoff): 30 s on 4 vCPUs (AMD EPYC).", "r²SCAN+rVV10 single point with band energies, 2 runs (34 atoms, 18 k-points): 14 s (bands at 3 k-points) and 15 s (bands at 5 k-points) on 16 vCPUs (Intel Xeon).", "r²SCAN single point, 2 runs (34 atoms): 11 s (18 k-points) and 39 s (60 k-points) on 16 vCPUs (Intel Xeon).", "r²SCAN single point with band energies, 5 runs (34 atoms, 18 k-points): from 13 s (bands at 4 k-points) to 44 s (bands at 83 k-points) on 16 vCPUs, summing to 2.6 min.", "r²SCAN+SOC single point with band energies (34 atoms, 18 k-points, with a search for the band edges over many further k-points): 71 s on 16 vCPUs (Intel Xeon).", "Together these used 7.0 vCPU-hours."]}}